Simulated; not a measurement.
{"fragment": "H", "formula": "H", "covered_by": "N(CH3)2*, 3 in the cell, or 2.4 a nm²", "face": "tetragonal MoSi₂(112)", "about": "Part of a network of reactions for the thermal atomic layer deposition of MoSi2 on itself. The slab was cut from the crystal at rev-vdW-DF2's lattice (a = 3.215, c = 7.867 Å), and is 8.3 Å thick, with its lowest 57% of atoms held and Si outermost. In rev-vdW-DF2 it had the lowest surface energy of 19 endings of 9 low-index faces that aren't polar, each in its smallest cell, at chemical potentials midway between those of the film's equilibria with its two neighbouring solids. In rev-vdW-DF2's tests of this slab with Cl, CO and an adatom, a finer k-mesh than the energies' moved an energy of adsorption by up to 0.02 eV (1.8%), a wider cell (where the site was the same) by 0.03 eV (2.3%), and more held layers by 0.09 eV (7.4%), where the percentages are of those energies' mean size. Its outer atoms shift off their symmetric places, in patterns that lie within 0.02 eV a cell of one another. The film is taken to be this form of the crystal, though it may grow in another, or be amorphous.", "method": "Plane-wave PAW DFT in our DFT code. rev-vdW-DF2 made the structures and vibrations, from starts that learned potentials proposed, and r²SCAN+rVV10, optB88-vdW and RPBE are single points on those structures. optB88-vdW is close kin to rev-vdW-DF2, so their agreement shows little. RPBE has no dispersion, so it binds large fragments too weakly, to the slab and to each other. A star marks what is adsorbed. Energies are electronic, with no zero-point energy unless they say so. PET-MAD ran with D3 dispersion. The slab is Mo24Si60, with its lowest 48 atoms held, in a cell of 1.24 nm² by 25 Å, with a dipole correction. Its k-mesh is 2×2 shifted for structures and 3×3 for energies, which are extrapolated from a Gaussian smearing of 0.2 eV. Each energy had a search for lower electronic states. rev-vdW-DF2's also tested for a magnet, and the other methods have spin only where it found one. In a bond or a structure the slab's atoms are marked (s) and the layer's (l), and z is from the slab's highest atom under the layer alone. Atoms count as bonded within 1.22 times the sum of their covalent radii plus 0.1 Å, and hollows of different stacking aren't told apart. Wavenumbers are with the slab held still, so by the reduced mass the stretch of a bond to one of its atoms is too low, by up to about half where that atom is much the lighter. The layer is held still too, so the stretch of a heavy atom's bond to one of its light atoms can be several times too low. The layer's copies are spectators, and whatever the equation names is added to them. Every structure has that same count, which stay whole on the slab but are arranged anew, and its energy is taken against the layer alone, as its own search arranged it, which needn't be the lowest way. What is added can squeeze the spectators into the rest of a small cell, which can cost more than on a wide face at this coverage. Only a metal atom that is added, bare or in a complex, may bond to spectators, and not if one of its ligands is their like. Any other bond to one counts as another species, and so as another step. Whether such a layer would form, or last at a process's temperature, isn't tested here.", "the_layer_alone_in_rev-vdW-DF2": {"copies_by_their_bonds": {"N to 1 Si": 3}}, "known_errors": ["Against 9 binding energies of H, O and small molecules on Ru, Rh and Ir, derived from measurements, the mean absolute error was 0.33 eV (29% of the mean size) in rev-vdW-DF2, 0.49 (43%) in r²SCAN+rVV10, 0.33 (29%) in optB88-vdW and 0.29 (25%) in RPBE. In rev-vdW-DF2, all of them were too strong. RPBE's error is mostly that of NH₃ and two alkanes, which it binds too weakly or not at all. In rev-vdW-DF2, 7 differences between them of over 0.2 eV (0.61 on average) were 25% off, and 100% had the right sign. So rev-vdW-DF2 missed our pass mark (0.2 eV and 25%, with differences under 50% off and 85% right in sign). Trends between faces are barely tested. No measured case had a halogen, a precursor or a large ligand, or was on Mo or a compound.", "That check is of clean faces. Among spectators only two values were checked, water's binding among O on Ru and CO's barrier to burning among O on Rh (with 0.44 of a layer, against the measured 0.5), and the mean absolute error was 0.18 eV (20% of the mean size) in rev-vdW-DF2, 0.33 (37%) in r²SCAN+rVV10, 0.18 (21%) in optB88-vdW and 0.27 (30%) in RPBE. These are too few for a pass.", "A lower arrangement may exist. A fragment that is no step's reactant has seldom had such a start.", "Of 161 random states and tops on covered faces, a search twice as long from another seed found one lower by over 0.1 eV for 29 (18%), by 1.12 eV at most, and only a higher one for 25. It found one for 1 of the 2 that had none.", "In 14 random cases with no spin in the narrower cells, VASP's r²SCAN+rVV10 gave the saddles' heights over their two ends within 0.008 eV of this program's on average (1.0% of their mean size), and 0.04 eV at worst."], "search": "The learned potential PET-MAD relaxed 56 starts, and then 32 changes to the lowest. Another learned potential relaxed the lowest again. DFT relaxed 5 of the proposed structures.", "reaction": "0.5 H2(g) → H*", "its_energy_eV": {"covered": {"rev-vdW-DF2": -0.41, "r²SCAN+rVV10": -0.45, "optB88-vdW": -0.43, "RPBE": -0.35, "range": "0.10 eV, 24% of their mean size (0.04 eV without RPBE)", "signs": "agree"}, "clean": {"rev-vdW-DF2": -0.52, "r²SCAN+rVV10": -0.62, "optB88-vdW": -0.54, "RPBE": -0.47}}, "rise_from_the_clean_face_eV": {"rev-vdW-DF2": 0.11, "r²SCAN+rVV10": 0.18, "optB88-vdW": 0.11, "RPBE": 0.13, "range": "0.07 eV, 53% of their mean size (0.07 eV without RPBE)", "signs": "agree"}, "in_rev-vdW-DF2": {"bonded": "H to 1 Si", "bonded_on_the_clean_face": "H to 1 Si", "bonds_to_the_slab_Å": {"H1–Si(s)": [1.51]}, "bader_charge_e": -0.64, "work_function_eV": {"the_layer_alone": 3.9, "with_it": 3.96}, "wavenumbers_cm-1": "510 589 1967", "to_the_nearest_spectators_Å": ["H1–H(l) 2.46", "H1–H(l) 3.15", "H1–H(l) 5.12"], "structure_Å": "H1 0.00 0.00 1.47; Si(s) 0.01 0.01 -0.04; H(l) -1.83 -1.60 1.88; H(l) -2.33 1.54 2.94; H(l) 4.87 -1.17 2.56"}, "run_times": ["a search for a fragment's layers with the learned potential PET-MAD (165 atoms): 3,953 s on 16 vCPUs (AMD EPYC).", "anneals by molecular dynamics, and relaxations with a learned potential, and not DFT (111 atoms): 123 s on one shared H100.", "relaxations with a learned potential, and not DFT, 2 runs (111 to 112 atoms): 2 to 3 s each on one shared H100.", "rev-vdW-DF2 relaxation of a slab in our DFT code, 10 runs (111 to 112 atoms): 126 to 414 s each on 16 vCPUs (AMD EPYC, Intel Xeon).", "rev-vdW-DF2 single point on a slab in our DFT code, with a search for lower electronic states, 3 runs (111 to 112 atoms): 75 to 420 s each on 16 vCPUs (AMD EPYC, Intel Xeon).", "a search for a fragment's poses with the learned potential PET-MAD (85 atoms): 53 s on 16 vCPUs (AMD EPYC).", "a search for a fragment's poses among spectators with the learned potential PET-MAD (112 atoms): 392 s on 16 vCPUs (AMD EPYC).", "r²SCAN+rVV10 single point on a slab in our DFT code, with a search for lower electronic states, 2 runs (111 to 112 atoms): 136 to 180 s each on 16 vCPUs (AMD EPYC, Intel Xeon).", "optB88-vdW single point on a slab in our DFT code, with a search for lower electronic states, 2 runs (111 to 112 atoms): 75 to 76 s each on 16 vCPUs (AMD EPYC).", "RPBE single point on a slab in our DFT code, with a search for lower electronic states, 2 runs (111 to 112 atoms): 40 to 115 s each on 16 vCPUs (AMD EPYC, Intel Xeon).", "rev-vdW-DF2 force constants of an adsorbate by finite differences in our DFT code (112 atoms): 111 s on 16 vCPUs (Intel Xeon)."]}